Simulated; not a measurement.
{"formula": "SiP2O7", "space_group": "Pa-3", "property": "the electronic and static permittivities, Born charges and optical vibrations at Γ", "method": {"name": "the dielectric response, starting from the crystal as relaxed in r²SCAN+D4", "program": "our DFT code", "run_in": "r²SCAN+D4", "as_run": ["Our DFT code calculated the response to a field by perturbation theory in r²SCAN, and the vibrations at Γ from displacements in r²SCAN+D4, for the relaxed crystal."], "by_quantity": ["birefringence: r²SCAN, of the electrons alone, at long wavelengths; in size", "electronic permittivity: r²SCAN", "refractive index: r²SCAN, of the electrons alone, at long wavelengths"], "in_general": "Perturbation theory gives the electronic permittivity and, except in most magnets, the Born charges. Where it can't take the ground state's functional, another stands in. Harmonic vibrations give the ions' part. Against measurements, r²SCAN's electronic permittivity was typically 5% off (HSE06's 2%), at worst 31% high or 66% low, and the top frequency 3%. Across 120 crystals, r²SCAN's static permittivity was typically 4% off below 20, and 21% above. Our DFT code gives the electrons' response and force constants. A repeat uses VASP. Our own scripts take slopes where runs give only forces or Berry phases, impose symmetry and sum rules, find the modes, and apply Gonze and Lee's formulas.", "caveats": ["This is the small average cell, with straight P–O–P links. The real cubic crystal has a cell 27 times as large, in which most are bent."]}, "notes": ["Our DFT code calculated the response to a field by perturbation theory in r²SCAN, and the vibrations at Γ from displacements in r²SCAN+D4, for the relaxed crystal."], "values": {"electronic_permittivity": "2.58 (in r²SCAN)", "static_permittivity": 6.4, "refractive_index": "1.607 (in r²SCAN)", "birefringence": "0 (in r²SCAN)", "lowest_optical_vibration_at_Γ_in_cm⁻¹": 97, "highest_vibration_at_Γ_without_the_longitudinal_shift_in_cm⁻¹": 1368, "highest_vibration_at_Γ_with_the_longitudinal_shift_in_cm⁻¹": 1368}, "structure": {"cell": {"a": 7.64}, "sites": [["Si", "4a", 0, 0, 0], ["P", "8c", 0.3801, 0.3801, 0.3801], ["O", "4b", 0.5, 0.5, 0.5], ["O", "24d", 0.0613, 0.6935, 0.3954]], "relaxed_in": "r²SCAN+D4", "starting_structure": "a calculated one from the Materials Project"}, "notes_on_the_results": {"notes": ["Electronic permittivity ε∞, with the ions held: 2.58. Well below the gap and above the vibrations, the mean gives a refractive index of 1.607.", "Born charges in e, as means over directions: Si +4.54, P +3.92, O1 −1.93 (principal values −3.95, −0.91 and −0.91), O2 −1.74 (principal values −3.02, −1.13 and −1.08).", "Static permittivity, with the ions free and the cell held: 6.43. Of the 3.84 that the ions add to the mean, 1.79 comes from the vibration at 445 cm⁻¹ (kinetic energy 56% O and 37% Si), 1.02 from that at 451 cm⁻¹ (66% O, 18% Si and 16% P) and 0.37 from that at 1209 cm⁻¹ (68% O and 31% P). The polar vibrations' mean frequency, weighted by what each adds and taken over inverse squares, is 444 cm⁻¹. That leaves out those under 144 cm⁻¹, which together add only 0.05.", "Optical vibrations at Γ, without the longitudinal shift, run from 97 to 1368 cm⁻¹, and number 117. The lowest one's kinetic energy is 99% O, and the highest one's 70% O and 30% P. With the field that a long polar wave brings, the polar vibrations reach 1353 cm⁻¹ at most, so the highest frequency is still the 1368 of one that isn't polar."]}, "run_times": {"this_calculation": ["Our DFT code, r²SCAN+D4 finite-difference Γ-point phonons with their ground state (40 atoms, 3×3×3 k-mesh): 52 s on 16 vCPUs (AMD EPYC).", "Our DFT code, r²SCAN DFPT permittivity and Born charges with their ground state (40 atoms, 3×3×3 k-mesh, 3×3×3 k-mesh for the density and further k-points of its own for the field's response): 17 s on 16 vCPUs (AMD EPYC).", "Together these used 18 vCPU-minutes."]}}